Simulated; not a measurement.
{"formula": "K4UO2(PO4)2", "space_group": "P4_2/nmc", "property": "relaxed structure and formation energy", "method": {"name": "r²SCAN", "program": "dft", "known_error": "On compounds of Pa to Cm in our tests, with or without rVV10, it missed over 50 measured formation enthalpies by 0.07 to 0.08 eV per atom and 147 volumes by 2.2% on average."}, "notes": ["A learned potential took the relaxation's first steps, and DFT finished it. No distortion of lower symmetry was looked for, except any that an order of spins or orbitals brings, so the crystal may be unstable against one.", "The values with spin–orbit coupling rest on a further run, with no atom moved. All the others leave it out. With Pa to Cm we haven't tested the coupling's effect on the formation energy against measurement, and it can differ much between functionals and between programs.", "The hull is built from a list of measured and predicted phases of these elements, in the same method. Most of those were relaxed by a learned potential and then loosely by DFT, which in a few left the potential's cell as it was.", "In our tests the cohesive energies of Th to Cm missed by up to 1 eV per atom.", "A label such as O1 counts that element's sites, in the structure's order.", "The formation energy is relative to bcc K, α-U, black P (measured enthalpies usually start from red P or else from white P, which lies higher) and O₂ molecules.", "Our list of phases has no other structure of this formula, so none was compared.", "Uranium has no stable isotope, so this crystal is radioactive.", "Where empty 5f levels set the gap, that in r²SCAN can be far narrower than a hybrid functional's, and we haven't tested it against measurement.", "With spin–orbit coupling a gap in r²SCAN is usually too narrow, so it needn't be nearer the real one than the gap without."], "structure": {"origin_choice": 2, "cell": {"a": 6.901, "c": 11.843}, "sites": [["K", "8g", 0.25, 0.0024, 0.5784], ["U", "2a", 0.75, 0.25, 0.75], ["P", "4d", 0.25, 0.25, 0.331], ["O", "4c", 0.75, 0.25, 0.5961], ["O", "8g", 0.25, 0.0664, 0.902], ["O", "8g", 0.25, 0.075, 0.2457]], "relaxed_in": "r²SCAN", "before_relaxation": {"source": "a calculated one from the Materials Project", "space_group": "P4_2/nmc", "origin_choice": 2, "cell": {"a": 6.957, "c": 12.082}, "sites": [["K", "8g", 0.25, 0.0012, 0.5789], ["U", "2a", 0.75, 0.25, 0.75], ["P", "4d", 0.25, 0.25, 0.3329], ["O", "4c", 0.75, 0.25, 0.5968], ["O", "8g", 0.25, 0.0664, 0.9031], ["O", "8g", 0.25, 0.0744, 0.2486]]}}, "values": {"formation_energy_eV_per_atom": -2.697, "energy_above_hull_meV_per_atom": 0, "cohesive_energy_eV_per_atom": 5.29, "band_gap_eV": 2.42, "gap_is_direct": false, "least_direct_gap_eV": 2.43, "density_g_per_cm3": 3.63, "volume_Å3_per_atom": 16.59, "magnetic_order": "none", "formation_energy_with_spin_orbit_eV_per_atom": -2.707, "band_gap_with_spin_orbit_eV": 2.28, "least_direct_gap_with_spin_orbit_eV": 2.28, "dimensions_of_bonding": 3, "is_polar": false, "nearest_neighbours_Å": {"P–O": 1.52, "U–O": 1.82, "K–O": 2.7}, "neighbours": {"K": "7 O at 2.70 to 2.98 Å", "U": "6 O (2 at 1.82 and 4 at 2.24 Å, the nearest two 180° apart) [UO₆ octahedron, uneven bonds]", "P": "4 O (2 at 1.52 and 2 at 1.57 Å)", "O1": "1 U at 1.82 Å and 2 K at 2.70 Å", "O2": "1 P at 1.52 Å and 4 K (2 at 2.80 and 2 at 2.98 Å)", "O3": "1 P at 1.57 Å, 1 U at 2.24 Å and 2 K at 2.88 Å"}, "shortest_distances_of_other_pairs_Å": {"K–K": 3.42}, "lowest_mixture_of_other_formulas": [{"formula": "K5P3O10", "space_group": "C2/c", "share_of_atoms": 0.647, "formation_energy_eV_per_atom": -2.455, "structure_is_by_analogy": true}, {"formula": "K2U2O7", "space_group": "P2_1", "share_of_atoms": 0.288, "formation_energy_eV_per_atom": -3.075, "structure_is_from": "the Materials Project"}, {"formula": "KU2P3O14", "space_group": "Pbcn", "share_of_atoms": 0.065, "formation_energy_eV_per_atom": -2.786, "structure_is_from": "the Materials Project"}], "energy_above_that_mixture_meV_per_atom": -42}, "measured": ["Measured: volume 17.03 Å³/atom (diffraction)."], "notes_on_the_results": {"notes": ["Through its 6 O, U shares corners with 4 P. Through its 4 O, P shares corners with 2 U. That count leaves out K.", "The relaxed crystal is itself among the listed phases, one from the Materials Project, and the Materials Project or the COD lists a sample in its space group.", "No moments survive from a start with parallel spins.", "The band gap is indirect, from Γ to A. The least direct gap lies at Γ."]}, "run_times": {"relaxation_and_ground_state": ["The learned potential PET-OMat, first guess at the structure, which DFT may not use (34 atoms): 7 s on 4 vCPUs (AMD EPYC).", "r²SCAN single point, 3 runs (34 atoms): from 20 s (18 k-points) to 42 s (16 k-points, spin-polarised) on 4 vCPUs (AMD EPYC), summing to 99 s.", "r²SCAN relaxation (34 atoms, 16 k-points, 8 steps): 49 s on 16 vCPUs (AMD EPYC).", "r²SCAN single point with band energies, 2 runs (34 atoms, 16 k-points): 13 s (bands at 18 k-points) and 22 s (bands at 34 k-points) on 16 vCPUs (AMD EPYC).", "r²SCAN+SOC single point with band energies, 2 runs (34 atoms, 18 k-points): 2.5 min (bands at 10 k-points) and 22 min (with a search for the band edges over many further k-points) on 16 vCPUs (AMD EPYC).", "Together these used 7.0 vCPU-hours."]}}